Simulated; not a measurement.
{"formula": "MnInTeO6", "space_group": "Pc", "property": "Bader charges", "method": {"name": "r²SCAN+U (U = 1.7 eV on Mn), with Bader's analysis of the density", "program": "our DFT code", "known_error": "In our tests on over 100 crystals, our DFT code's and VASP's mean charges of an element differed by 0.01 e in the median, and by about 0.3 e at most, in perchlorates, where our DFT code's match a calculation with all the electrons."}, "notes": ["Sites are numbered by element in the order of the structure's list, and are given only where an element's atoms differ by 0.05 e or more.", "A Bader charge is not an oxidation state: in a salt it's usually smaller, and in an alloy it also counts how the atoms share the space.", "Our own script averages the atoms' charges, and gives any maximum of the density on a bond between two like atoms of a non-metal or metalloid to those atoms.", "The values leave out spin–orbit coupling.", "The remaining notes are on the crystal's structure and ground state.", "In our tests on oxides, the gap in r²SCAN with a U missed measured ones by 0.5 eV on average, and was about as often too wide as too narrow.", "r²SCAN+U can choose the wrong magnetic order, or give one to a crystal that really has none.", "With a U, an order of the d orbitals can distort a crystal far more than it really does."], "caution": "The crystal's structure or ground state is in some doubt; see the notes after the results.", "structure": {"cell": {"a": 4.721, "b": 4.724, "c": 10.329, "beta": 115.04}, "sites": [["Mn", "2a", 0, 0.2396, 0], ["In", "2a", 0.3366, 0.2671, 0.3326], ["Te", "2a", 0.6701, 0.2392, 0.666], ["O", "2a", 0.016, 0.4121, 0.8322], ["O", "2a", 0.3342, 0.0458, 0.5136], ["O", "2a", 0.3824, 0.4753, 0.1626], ["O", "2a", 0.6484, 0.0468, 0.8238], ["O", "2a", 0.7286, 0.4389, 0.5169], ["O", "2a", 0.9615, 0.0546, 0.1574]], "relaxed_in": "r²SCAN+U (U = 1.7 eV on Mn)", "starting_structure": "a calculated one from the Alexandria database"}, "values": {"mean_charges_e": {"Mn": 1.91, "In": 2.05, "Te": 3.44, "O": -1.23}, "charges_of_unlike_sites_e": {"O1": -1.21, "O2": -1.24, "O3": -1.27, "O4": -1.25, "O5": -1.23, "O6": -1.22}, "mean_basin_volumes_Å3": {"Mn": 8.0, "In": 11.3, "Te": 8.6, "O": 12.7}}, "ground_state": {"method": "r²SCAN+U", "program": "our DFT code", "energy_above_hull_meV_per_atom": 36, "magnetic_order": "antiferromagnetic", "kind_of_order_is_decided_in_this_method": false}, "notes_on_the_results": {"notes": ["The remaining notes are on the crystal's structure and ground state.", "The crystal's relaxation began in space group P4_2nm with 18 atoms in the primitive cell, and didn't keep that symmetry.", "The magnetic order is undecided, since the lowest states are too close to rank with confidence.", "The gap depends on the order: in r²SCAN+U and on the same k-points, another state, with a net moment of 4.0 μB per formula unit, has a gap that is 0.05 eV narrower."]}, "run_times": {"this_property": ["Our DFT code, r²SCAN+U single point with Bader charges (36 atoms, 90 k-points, spin-polarised): 3.1 min on 16 vCPUs (AMD EPYC)."]}}